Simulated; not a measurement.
{"formula": "MoPd14Cu", "space_group": "P4/mmm", "property": "plasma frequency and Fermi velocity", "method": {"name": "r²SCAN", "program": "The DFT code and BoltzTraP2 26.3.1", "known_error": "In our tests on 28 metals, its plasma frequencies missed the measured ones by 13% in the median and were mostly too high, most of all in the magnets Fe and FeSn, at 1.7 and 2.6 times the measured."}, "notes": ["The sums over the Fermi surface are at 300 K, without spin–orbit coupling. The plasma frequency is Drude's, unscreened. All electrons are taken to have one mean free path λ, which isn't calculated. Correlations that make electrons heavier are left out."], "caution": "Some of these results are doubtful; see the notes after them.", "values": {"plasma_frequency_eV": 3.49, "rms_fermi_velocity_1e5_m_per_s": 2.7, "resistivity_times_mean_free_path_1e-16_ohm_m2": 13.2, "lowest_plasma_frequency_eV": 2.81, "highest_plasma_frequency_eV": 3.78, "resistivity_times_mean_free_path_along_best_axis_1e-16_ohm_m2": 12.0, "resistivity_times_mean_free_path_along_worst_axis_1e-16_ohm_m2": 16.6}, "structure": {"cell": {"a": 5.531, "c": 7.7}, "sites": [["Mo", "1a", 0, 0, 0], ["Pd", "1b", 0, 0, 0.5], ["Pd", "1d", 0.5, 0.5, 0.5], ["Pd", "2e", 0, 0.5, 0.5], ["Pd", "2f", 0, 0.5, 0], ["Pd", "8r", 0.2487, 0.2487, 0.2413], ["Cu", "1c", 0.5, 0.5, 0]], "relaxed_in": "r²SCAN", "starting_structure": "a calculated one from the Alexandria database"}, "ground_state": {"method": "r²SCAN", "program": "dft", "energy_above_hull_meV_per_atom": 17, "magnetic_order": "none"}, "notes_on_the_results": {"notes": ["The plasma frequency is 3.78 eV in the ab plane and 2.81 along c, with a root mean square of 3.49. On their own k-mesh, these sums have 0.94 states per eV and atom at the Fermi level.", "The resistivity times λ is 12.0 × 10⁻¹⁶ Ω m² in the ab plane and 16.6 along c, with a harmonic mean of 13.2.", "A check of the slopes at some points suggests that the interpolation makes the plasma frequency about 5% too low."]}, "run_times": {"this_property": ["r²SCAN single point with band energies, 42 runs (16 atoms, 245 k-points): from 14 s (bands at 40 k-points) to 70 s (bands at 521 k-points) on 16 vCPUs, summing to 29 min.", "BoltzTraP2, band interpolation and Boltzmann transport, 5 runs (16 atoms, 19 bands): from 5 s (40 irreducible k-points) to 26 s (1,443 irreducible k-points) on 4 vCPUs (Intel Xeon), summing to 63 s.", "BoltzTraP2, band interpolation and Boltzmann transport, 2 runs (16 atoms, 19 bands): 88 s (3,825 irreducible k-points) and 9.1 min (10,421 irreducible k-points) on 32 vCPUs (AMD EPYC).", "Together these used 13 vCPU-hours."]}}